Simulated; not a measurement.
{"formula": "La2PdO5", "space_group": "I4/m", "property": "orbital make-up of the electronic states", "method": {"name": "r²SCAN, with Löwdin's projections of the states", "program": "our DFT code", "known_error": "In our tests on 61 crystals, our DFT code and VASP agreed within 0.05 eV on a centre and 1 point on a share nine times in ten, but another choice of orbitals often changes a share by 10 to 60% of itself, and typically moves a centre by 0.1 eV, or by 0.3 for an early metal's d and 0.7 for a metal's p."}, "notes": ["Our DFT code projects the states on free atoms' orbitals, made orthogonal by Löwdin's method, and our own script averages over energy, so counts and shares are approximate.", "A shell's centre is the mean energy of the middle 80% of its filled states, over all its element's atoms, and its marks are the means around their 10% and 90% points. Its count includes its share of the bonds, so a formally empty shell has one too.", "What a shell has below the lowest energy that is counted, as in the 2s bands of N, O and F, is left out, so its count can be short.", "Energies are from the Fermi level, and states are counted down to −12 eV. A shell may have gaps between its marks, so its centre is a mean and needn't be a level. Weight in a distant band can pull a mark far out, and the centre too.", "Densities of states are of both spins, and are converged to about 5%, except beside narrow peaks and in dips. Those at the Fermi level are averaged over about 0.1 eV, so beside a steep edge they take in its tail.", "The rest of the states lies in shells that aren't named, such as most elements' outer s, or in no orbital, as between the atoms. Most metals' empty p shells aren't projected on, so their neighbours' counts and shares take in part of that weight.", "The d shell of La is wide enough to take in part of the neighbours' states, so its weight in the filled states and at the Fermi level can be too high.", "The f shell of La is empty in the free atom, so its count is mixed in from other states, and its weight in the filled states and at the Fermi level depends much on the projection.", "The remaining notes are on the crystal's structure and ground state.", "Without a U, r²SCAN can turn an insulating oxide or halide with moments into a metal.", "r²SCAN can give a metal moments that are too large, or that the real one lacks, and can choose the wrong order."], "caution": "The crystal's structure or ground state is in some doubt; see the notes after the results.", "values": {"filled_shells": {"La 5d": {"electrons_per_atom": 1.1, "centre_eV": -2.58, "lower_mark_eV": -4.7, "upper_mark_eV": -1.1}, "La 4f": {"electrons_per_atom": 0.2, "centre_eV": -1.52, "lower_mark_eV": -3.5, "upper_mark_eV": -0.6}, "Pd 4d": {"electrons_per_atom": 8.0, "centre_eV": -3.78, "lower_mark_eV": -5.6, "upper_mark_eV": -0.7}, "O 2p": {"electrons_per_atom": 4.7, "centre_eV": -2.16, "lower_mark_eV": -4.7, "upper_mark_eV": -0.7}}, "states_at_the_fermi_level_per_eV_per_atom": 0.34, "mean_states_per_eV_per_atom_in_ranges_from_the_fermi_level": {"−1.5 to 0 eV": 0.95, "−0.3 to 0 eV": 0.32, "0 to 0.3 eV": 0.51, "0 to 1.5 eV": 0.17}, "shares_at_the_fermi_level_percent": {"O 2p": 53, "Pd 4d": 37, "La 5d": 5, "La 4f": 1, "the rest": 4}, "states_at_the_fermi_level_per_eV_per_atom_of_its_element": {"La 5d": 0.064, "La 4f": 0.02, "Pd 4d": 1.0, "O 2p": 0.29}}, "structure": {"cell": {"a": 9.039, "c": 5.902}, "sites": [["La", "8h", 0.1088, 0.3198, 0], ["Pd", "4e", 0, 0, 0.2531], ["O", "4d", 0, 0.5, 0.25], ["O", "16i", 0.0946, 0.808, 0.2372]], "relaxed_in": "r²SCAN", "starting_structure": "a calculated one from the Open Quantum Materials Database"}, "ground_state": {"method": "r²SCAN", "program": "our DFT code", "energy_above_hull_meV_per_atom": 87, "magnetic_order": "ferromagnetic"}, "notes_on_the_results": {"notes": ["Within 1.5 eV of the Fermi level the density of states, per eV and atom and averaged over about 0.1 eV, is highest (1.36) at −1.10 eV. It stays above half of that from −2.43 to −0.43 eV, which reaches beyond those 1.5 eV. Within 1.5 eV of the Fermi level it is lowest (0.000) at the upper end of that range.", "The remaining notes are on the crystal's structure and ground state.", "The Pd ions lie on a symmetry axis and, by a rough count from the net moment, may have their d level partly filled. Uniform strains that split it led to no clearly lower state, but no run started from a Jahn–Teller distortion that alternates from ion to ion. So r²SCAN could have missed a gap that needs such a distortion, or an order of the orbitals or charges."]}, "run_times": {"this_property": ["Our DFT code, r²SCAN single point with density of states (16 atoms, 7×7×7 k-mesh, 13×13×13 k-mesh for the density of states, spin-polarised): 1.7 min on 16 vCPUs (AMD EPYC)."]}}